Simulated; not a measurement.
{"formula": "AgPt(PO4)2", "space_group": "P-1", "property": "plasma frequency and Fermi velocity", "method": {"name": "r²SCAN", "program": "The DFT code and BoltzTraP2 26.3.1", "known_error": "In our tests on 28 metals, its plasma frequencies missed the measured ones by 13% in the median and were mostly too high, most of all in the magnets Fe and FeSn, at 1.7 and 2.6 times the measured."}, "notes": ["BoltzTraP2 interpolated the bands from 1924 irreducible k-points. The sums over the Fermi surface are at 300 K, without spin–orbit coupling. The plasma frequency is Drude's, unscreened. All electrons are taken to have one mean free path λ, which isn't calculated. Correlations that make electrons heavier are left out.", "These are the figures of the magnetic order that is given, and can change much with that order.", "The remaining notes are on the crystal's structure and ground state.", "Without a U, r²SCAN can turn an insulating oxide or halide with moments into a metal.", "r²SCAN can give a metal moments that are too large, or that the real one lacks, and can choose the wrong order."], "values": {"plasma_frequency_eV": 0.93, "rms_fermi_velocity_1e5_m_per_s": 1.35, "resistivity_times_mean_free_path_1e-16_ohm_m2": 83.0, "lowest_plasma_frequency_eV": 0.45, "highest_plasma_frequency_eV": 1.37, "resistivity_times_mean_free_path_along_best_axis_1e-16_ohm_m2": 43.4, "resistivity_times_mean_free_path_along_worst_axis_1e-16_ohm_m2": 267, "spin_polarisation_of_current_percent": -100}, "structure": {"cell": {"a": 4.713, "b": 4.726, "c": 8.171, "alpha": 82.71, "beta": 83.36, "gamma": 60.84}, "sites": [["Ag", "1a", 0, 0, 0], ["Pt", "1h", 0.5, 0.5, 0.5], ["P", "2i", 0.1908, 0.1983, 0.2935], ["O", "2i", 0.1309, 0.5119, 0.6471], ["O", "2i", 0.1968, 0.872, 0.3575], ["O", "2i", 0.2187, 0.2175, 0.1054], ["O", "2i", 0.4864, 0.2103, 0.35]], "relaxed_in": "r²SCAN", "starting_structure": "a calculated one from the Alexandria database"}, "ground_state": {"method": "r²SCAN", "program": "dft", "energy_above_hull_meV_per_atom": 64, "magnetic_order": "ferromagnetic"}, "notes_on_the_results": {"notes": ["The plasma frequency is 1.37 eV at 6° from [101], 0.73 at 6° from the normal to the ac plane and 0.45 at 27° from [11−1], with a root mean square of 0.93.", "The resistivity times λ is 43.4 × 10⁻¹⁶ Ω m² at 5° from [101], 107 at 5° from the normal to the ac plane and 267 at 28° from [11−1], with a harmonic mean of 83.0.", "The mean plasma frequency is 0.03 eV for the majority spin and 0.93 eV for the minority spin, which add in squares. In these sums the two spins have 0.00 and 0.24 states per eV and atom. With one relaxation time, the current's spin polarisation is 100%, in favour of the minority spin.", "The remaining notes are on the crystal's structure and ground state.", "The crystal's relaxation began in space group R-3 with 12 atoms in the primitive cell, and didn't keep that symmetry.", "The ground state's Fermi level lies about 0.3 eV below a gap of about 2.4 eV, with 1 hole between them for every 12 atoms.", "Spin–orbit coupling takes the ground state's density of states at the Fermi level from 0.27 to 0.34 per eV per atom."]}, "run_times": {"this_property": ["r²SCAN single point with band energies, 7 runs (12 atoms, 594 k-points, spin-polarised): from 37 s (bands at 320 k-points) to 47 s (bands at 641 k-points) on 16 vCPUs (AMD EPYC), summing to 4.8 min.", "BoltzTraP2, band interpolation and Boltzmann transport, 3 runs (12 atoms, 7 bands): from 3 s (242 irreducible k-points) to 14 s (1,924 irreducible k-points) on 4 vCPUs (Intel Xeon), summing to 21 s.", "Together these used 78 vCPU-minutes."]}}